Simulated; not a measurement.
{"step": "H2* → 2 H*", "covered_by": "Cl*, 12 in the cell, or 9.6 a nm²", "face": "tetragonal WSi₂(112)", "about": "Part of a network of reactions for the thermal atomic layer deposition of WSi2 on itself. The slab was cut from the crystal at rev-vdW-DF2's lattice (a = 3.226, c = 7.858 Å), and is 8.4 Å thick, with its lowest 57% of atoms held and Si outermost. In rev-vdW-DF2 it had the lowest surface energy of 19 endings of 9 low-index faces that aren't polar, each in its smallest cell, at chemical potentials midway between those of the film's equilibria with its two neighbouring solids. In rev-vdW-DF2's tests of this slab with Cl, CO and an adatom, a finer k-mesh than the energies' moved an energy of adsorption by up to 0.005 eV (0.3%), a wider cell (where the site was the same) by 0.04 eV (2.4%), and more held layers by 0.09 eV (5.5%), where the percentages are of those energies' mean size. Its outer atoms shift off their symmetric places, in patterns that lie within 0.02 eV a cell of one another. The film is taken to be this form of the crystal, though it may grow in another, or be amorphous.", "method": "Plane-wave PAW DFT in our DFT code. rev-vdW-DF2 made the structures and vibrations, from starts that learned potentials proposed, and r²SCAN+rVV10, optB88-vdW and RPBE are single points on those structures. optB88-vdW is close kin to rev-vdW-DF2, so their agreement shows little. RPBE has no dispersion, so it binds large fragments too weakly, to the slab and to each other. A star marks what is adsorbed. Energies are electronic, with no zero-point energy unless they say so. PET-MAD ran with D3 dispersion. The slab is W24Si60, with its lowest 48 atoms held, in a cell of 1.24 nm² by 25 Å, with a dipole correction. Its k-mesh is 2×2 shifted for structures and 3×3 for energies, which are extrapolated from a Gaussian smearing of 0.2 eV. Each energy had a search for lower electronic states. rev-vdW-DF2's also tested for a magnet, and the other methods have spin only where it found one. In a bond or a structure the slab's atoms are marked (s) and the layer's (l), and z is from the slab's highest atom under the layer alone. Atoms count as bonded within 1.22 times the sum of their covalent radii plus 0.1 Å, and hollows of different stacking aren't told apart. Wavenumbers are with the slab held still, so by the reduced mass the stretch of a bond to one of its atoms is too low, by up to about half where that atom is much the lighter. The layer is held still too, so the stretch of a heavy atom's bond to one of its light atoms can be several times too low. The layer's copies are spectators, and whatever the equation names is added to them. Every structure has that same count, which stay whole on the slab but are arranged anew, and its energy is taken against the layer alone, as its own search arranged it, which needn't be the lowest way. What is added can squeeze the spectators into the rest of a small cell, which can cost more than on a wide face at this coverage. Only a metal atom that is added, bare or in a complex, may bond to spectators, and not if one of its ligands is their like. Any other bond to one counts as another species, and so as another step. Whether such a layer would form, or last at a process's temperature, isn't tested here. Each reactant and product is at its lowest found, in a cell of its own with the whole layer. But H2* was sought by landing the free molecule, so a lower form may lie behind a barrier. A path may pass through such a form, and the values still count from the given one.", "the_layer_alone_in_rev-vdW-DF2": {"copies_by_their_bonds": {"Cl to 1 Si": 9, "Cl to 1 Si and 1 W": 3}, "it_rebuilds_the_face": "It moves atoms of the slab by up to about 1.8 Å."}, "search": "The learned potential PET-MAD began 18 scans and 40 guesses with the bonds half made, tried tops in 112 further arrangements of the spectators, and refined the lowest. Another search began from a low pose of H2* that DFT had relaxed. DFT tried only the lowest few paths, and a lower one may exist. Moves between sites, of the spectators too, are taken to be faster than the step.", "known_errors": ["Against 15 barriers of small molecules on Ru, Rh, Ir and NiAl, derived from measurements (three are those of functionals that match molecular beams, one of them RPBE), the mean absolute error was 0.41 eV (46% of the mean size) in rev-vdW-DF2, 0.50 (55%) in r²SCAN+rVV10, 0.35 (39%) in optB88-vdW and 0.16 (18%) in RPBE. On average rev-vdW-DF2 put the 7 from the gas 0.56 eV (77%) too low, the 5 splittings on the surface 0.29 eV (31%) too low and the 3 recombinations 0.28 eV (22%) too high. In rev-vdW-DF2, 29 differences between them of over 0.2 eV (0.87 on average) were 58% off, and 86% had the right sign. So rev-vdW-DF2 missed our pass mark (0.2 eV and 25%, with differences under 50% off and 85% right in sign). RPBE met it. Trends between faces are barely tested. No measured case had a halogen, a precursor or a large ligand, or was on Mo or a silicide.", "That check is of clean faces. Among spectators only two values were checked, water's binding among O on Ru and CO's barrier to burning among O on Rh (with 0.44 of a layer, against the measured 0.5), and the mean absolute error was 0.18 eV (20% of the mean size) in rev-vdW-DF2, 0.33 (37%) in r²SCAN+rVV10, 0.18 (21%) in optB88-vdW and 0.27 (30%) in RPBE. These are too few for a pass.", "A lower arrangement may exist. A fragment that is no step's reactant has seldom had such a start.", "Of 161 random states and tops on covered faces, a search twice as long from another seed found one lower by over 0.1 eV for 29 (18%), by 1.12 eV at most, and only a higher one for 25. It found one for 1 of the 2 that had none.", "In 14 random cases with no spin in the narrower cells, VASP's r²SCAN+rVV10 gave the saddles' heights over their two ends within 0.008 eV of this program's on average (1.0% of their mean size), and 0.04 eV at worst."], "outcome": "The top is a saddle that was converged on DFT's forces, with a negative curvature along its mode. DFT relaxations from its two sides gave the structures before and after it. Those could stop at 0.05 eV/Å, so either may be a shelf and no true minimum. It's the highest point of a path of several stages, not all of which DFT followed. The reactants are still whole on both sides of this saddle, so it only changes how they're bound. A further search went on from there towards the products, and its top lies 0.41 eV lower in rev-vdW-DF2.", "top_above_the_reactants_eV": {"covered": {"rev-vdW-DF2": 0.64, "r²SCAN+rVV10": 0.58, "optB88-vdW": 0.7, "RPBE": 0.95, "range": "0.37 eV, 52% of their mean size (0.12 eV without RPBE)"}, "clean": {"rev-vdW-DF2": 0.65, "r²SCAN+rVV10": 0.6, "optB88-vdW": 0.72, "RPBE": 0.73}}, "top_above_the_free_molecule_eV": {"covered": {"rev-vdW-DF2": 0.6, "r²SCAN+rVV10": 0.55, "optB88-vdW": 0.64, "RPBE": 0.96, "range": "0.41 eV, 60% of their mean size (0.09 eV without RPBE)", "signs": "agree"}, "clean": {"rev-vdW-DF2": 0.59, "r²SCAN+rVV10": 0.55, "optB88-vdW": 0.64, "RPBE": 0.75}}, "top_above_the_products_eV": {"covered": {"rev-vdW-DF2": 0.82, "r²SCAN+rVV10": 0.94, "optB88-vdW": 0.81, "RPBE": 0.88, "range": "0.13 eV, 15% of their mean size (0.13 eV without RPBE)"}, "clean": {"rev-vdW-DF2": 1.73, "r²SCAN+rVV10": 1.92, "optB88-vdW": 1.8, "RPBE": 1.8}}, "reaction_energy_eV": {"covered": {"rev-vdW-DF2": -0.17, "r²SCAN+rVV10": -0.36, "optB88-vdW": -0.11, "RPBE": 0.07, "range": "0.43 eV, 242% of their mean size (0.25 eV without RPBE)", "signs": "differ, but only by RPBE's"}, "clean": {"rev-vdW-DF2": -1.08, "r²SCAN+rVV10": -1.31, "optB88-vdW": -1.08, "RPBE": -1.06}}, "rise_of_the_top_from_the_clean_face_eV": {"rev-vdW-DF2": 0.02, "r²SCAN+rVV10": 0.0, "optB88-vdW": 0.0, "RPBE": 0.2, "range": "0.20 eV, of values near zero (0.02 eV without RPBE)", "signs": "too near zero to tell"}, "rates": {"about": "By transition-state theory, at kT/h over the highest in free energy of the top and the two sides, with no tunnelling, diffusion or count of equivalent paths. Where two fragments meet, a constant is per site, and is to be multiplied by both coverages. The adsorbate's atoms vibrate harmonically on a rigid slab, with imaginary modes and those under 50 cm⁻¹ raised to that, which understates the entropy of what is loosely bound. They leave out the layer's own vibrations and the entropy of its arrangements.", "°C": [200, 300, 400], "forward": {"rev-vdW-DF2_zero_point_change_to_the_top_eV": 0.07, "rev-vdW-DF2_prefactor_over_the_top_at_300_°C_per_s": "1.0e+10", "log10_rate_constant_per_s": {"rev-vdW-DF2": [2.6, 3.8, 4.6], "r²SCAN+rVV10": [3.3, 4.3, 5.1], "optB88-vdW": [2.0, 3.3, 4.2], "RPBE": [-0.7, 1.1, 2.3], "range": [4.0, 3.2, 2.8], "range_without_RPBE": [1.3, 1.0, 0.9]}}, "backward": {"rev-vdW-DF2_zero_point_change_to_the_top_eV": -0.04, "rev-vdW-DF2_prefactor_over_the_top_at_300_°C_per_s": "2.6e+13", "log10_rate_constant_per_s": {"rev-vdW-DF2": [5.0, 6.6, 7.7], "r²SCAN+rVV10": [3.7, 5.5, 6.8], "optB88-vdW": [5.1, 6.7, 7.8], "RPBE": [4.4, 6.0, 7.2], "range": [1.4, 1.2, 1.0], "range_without_RPBE": [1.4, 1.2, 1.0]}}, "from_the_gas": {"about": "Of an ideal gas that is trapped at every collision, and then either leaves or takes this step, on 15 sites a nm². It assumes a free way to where the path begins, which may be a ready hole in the layer, so the real chance may be orders of magnitude lower.", "collisions_per_site_and_s_at_10_Pa": [57000.0, 52000.0, 48000.0], "log10_chance_per_collision_if_the_way_in_is_free": {"rev-vdW-DF2": [-8.7, -7.4, -6.5], "r²SCAN+rVV10": [-8.1, -6.9, -6.0], "optB88-vdW": [-9.1, -7.7, -6.8], "RPBE": [-12.4, -10.5, -9.1], "range": [4.3, 3.6, 3.1], "range_without_RPBE": [1.0, 0.8, 0.8]}}}, "in_rev-vdW-DF2": {"apart": {"H2*": "it lies clear of the slab", "H*": "H to 2 Si"}, "along_the_path": {"before": {"eV_against_the_top_on_the_structures_mesh": -0.05, "parting_H1–H2_Å": 0.75, "bonded": "it lies clear of the slab"}, "top": {"eV_against_the_top_on_the_structures_mesh": 0.0, "parting_H1–H2_Å": 0.77, "bonded": "no bond to the slab"}, "after": {"eV_against_the_top_on_the_structures_mesh": -0.44, "parting_H1–H2_Å": 0.93, "bonded": "H to 1 W (×2)"}}, "at_the_top": {"bonds_to_the_slab_Å": "none, and the nearest contact is 2.36 Å", "own_bonds_Å": {"H1–H2": 0.77}, "bader_charge_e": -0.01, "bader_charges_e": {"H1": -0.09, "H2": 0.08}, "work_function_eV": {"the_layer_alone": 5.76, "with_it": 5.72}, "wavenumbers_cm-1": "50 365 430 444 712 3854", "to_the_nearest_spectators_Å": ["H2–Cl(l) 2.46", "H2–Cl(l) 2.48", "H2–Cl(l) 2.64"], "structure_Å": "H1 0.00 0.00 -0.07; H2 0.49 -0.24 0.47; Cl(l) 2.20 1.41 1.11; Cl(l) 2.26 -1.94 0.85; Cl(l) -1.23 -2.15 1.07"}}, "notes": ["The two faces' tops are bound in unlike ways, so their difference includes a change of path."], "doubts": ["Some of these results are doubtful; see the notes after them."], "notes_on_the_results": {"doubts": ["H2* has an imaginary mode, of 111i cm⁻¹, so a lower structure may lie near.", "H2*, with the layer, moves an atom of the slab by about 1.72 Å, so it doesn't simply lie on the face as that was cut.", "H*, with the layer, moves an atom of the slab by about 1.71 Å, so it doesn't simply lie on the face as that was cut.", "On a rigid slab the saddle has no imaginary mode, so its lowest one is left out of the rates.", "The top, with the layer, moves an atom of the slab by about 1.7 Å, so it doesn't simply lie on the face as that was cut.", "The top is taken against the reactant's rearranged layer too."]}, "run_times": ["a search for a fragment's layers with the learned potential PET-MAD (102 atoms): 2,910 s on 16 vCPUs (AMD EPYC).", "anneals by molecular dynamics, and relaxations with a learned potential, and not DFT (96 atoms): 105 s on one shared H100.", "relaxations with a learned potential, and not DFT (96 atoms): 2 s on one shared H100.", "rev-vdW-DF2 relaxation of a slab in our DFT code, 5 runs (96 atoms): 92 to 283 s each on 16 vCPUs (AMD EPYC, Intel Xeon).", "rev-vdW-DF2 single point on a slab in our DFT code, with a search for lower electronic states, 5 runs (96 to 98 atoms): 44 to 554 s each on 16 vCPUs (AMD EPYC, Intel Xeon).", "a search for a fragment's poses with the learned potential PET-MAD (86 atoms): 230 s on 16 vCPUs (AMD EPYC).", "a search for a step's saddles with the learned potential PET-MAD, 4 runs (86 to 98 atoms): 825 to 3,161 s each on 16 vCPUs (AMD EPYC, Intel Xeon).", "a search for a fragment's poses among spectators with the learned potential PET-MAD (98 atoms): 901 s on 16 vCPUs (Intel Xeon).", "rev-vdW-DF2 search for a saddle and its ends in our DFT code, with the learned potential PET-MAD choosing the steps, 3 runs (98 atoms): 490 to 727 s each on 16 vCPUs (AMD EPYC).", "r²SCAN+rVV10 single point on a slab in our DFT code, with a search for lower electronic states, 3 runs (96 to 98 atoms): 99 to 191 s each on 16 vCPUs (AMD EPYC, Intel Xeon).", "optB88-vdW single point on a slab in our DFT code, with a search for lower electronic states, 3 runs (96 to 98 atoms): 42 to 143 s each on 16 vCPUs (AMD EPYC, Intel Xeon).", "RPBE single point on a slab in our DFT code, with a search for lower electronic states, 3 runs (96 to 98 atoms): 38 to 61 s each on 16 vCPUs (AMD EPYC, Intel Xeon).", "rev-vdW-DF2 force constants of an adsorbate by finite differences in our DFT code (98 atoms): 140 s on 16 vCPUs (AMD EPYC)."]}